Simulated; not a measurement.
{"formula": "Mg7Au2Ga", "space_group": "P3m1", "property": "relaxed structure and formation energy", "method": {"name": "r²SCAN", "program": "our DFT code", "known_error": "On alloys and other crystals with few anions or none in our tests, it missed measured formation enthalpies by 0.05 eV per atom and volumes by 1.5% on average. Its competing phases and elements may have used any of our builds. Put on one zero, their energies agreed within 0.13 meV per atom in nine of ten, but about one magnetic run in fifty ended in another state."}, "notes": ["A learned potential took the relaxation's first steps, and DFT finished it. No distortion of lower symmetry was looked for, except any that an order of spins or orbitals brings, so the crystal may be unstable against one.", "The values with spin–orbit coupling rest on a further run, with no atom moved. All the others leave it out. In our tests on six compounds, our DFT code and VASP differed by 0.01 eV per atom on average in the coupling's effect on the formation energy.", "The hull is built from a list of measured and predicted phases of these elements, in the same method. Most of those were relaxed by a learned potential and then loosely by DFT, which in a few left the potential's cell as it was.", "In our tests the cohesive energies of 22 transition metals missed by 0.4 eV per atom on average, and a compound carries its elements' errors in proportion.", "The states at the Fermi level are averaged over about 0.1 eV.", "A label such as Mg1 counts that element's sites, in the structure's order.", "The formation energy is relative to hcp Mg, fcc Au and α-Ga.", "Our list of phases has no other structure of this formula, so none was compared."], "values": {"formation_energy_eV_per_atom": -0.326, "energy_above_hull_meV_per_atom": 56, "cohesive_energy_eV_per_atom": 2.49, "band_gap_eV": 0.0, "states_at_fermi_level_per_eV_per_atom": 0.35, "unenhanced_sommerfeld_coefficient_mJ_per_K2_per_mol_of_atoms": 0.82, "density_g_per_cm3": 5.07, "volume_Å3_per_atom": 20.76, "magnetic_order": "none", "formation_energy_with_spin_orbit_eV_per_atom": -0.341, "band_gap_with_spin_orbit_eV": 0.0, "states_at_fermi_level_with_spin_orbit_per_eV_per_atom": 0.35, "dimensions_of_bonding": 3, "is_polar": true, "nearest_neighbours_Å": {"Mg–Au": 2.66, "Mg–Ga": 2.74, "Mg–Mg": 2.91}, "neighbours": {"Mg1": "4 Au (1 at 2.66 and 3 at 2.93 Å) and 7 Mg (1 at 2.91, 3 at 3.11 and 3 at 3.15 Å)", "Mg2": "8 Mg at 2.91 to 3.05 Å, 3 Au at 3.15 Å and 3 Ga at 3.25 Å", "Mg3": "1 Au at 2.68 Å, 3 Ga at 2.91 Å and 7 Mg (1 at 3.05, 3 at 3.21 and 3 at 3.22 Å)", "Mg4": "3 Ga at 2.74 Å, 1 Au at 2.91 Å and 6 Mg (3 at 2.93 and 3 at 3.22 Å)", "Mg5": "4 Au (3 at 2.84 and 1 at 2.91 Å) and 6 Mg (3 at 3.15 and 3 at 3.24 Å)", "Mg6": "3 Au at 2.69 Å, 6 Mg (3 at 2.96 and 3 at 3.11 Å) and 1 Ga at 3.16 Å", "Mg7": "3 Au at 2.80 Å, 1 Ga at 2.99 Å and 6 Mg (3 at 3.21 and 3 at 3.24 Å)", "Au1": "8 Mg at 2.66 to 2.84 Å [cube]", "Au2": "11 Mg at 2.69 to 3.15 Å", "Ga": "11 Mg at 2.74 to 3.25 Å"}, "lowest_mixture_of_other_formulas": [{"formula": "Mg3Au", "space_group": "P6_3cm", "share_of_atoms": 0.8, "formation_energy_eV_per_atom": -0.434, "structure_is_from": "the Materials Project"}, {"formula": "MgGa", "space_group": "Cmcm", "share_of_atoms": 0.2, "formation_energy_eV_per_atom": -0.173, "structure_is_by_analogy": true}], "energy_above_that_mixture_meV_per_atom": 56}, "structure": {"cell": {"a": 4.607, "c": 11.297}, "sites": [["Mg", "1a", 0, 0, 0], ["Mg", "1a", 0, 0, 0.2574], ["Mg", "1a", 0, 0, 0.5273], ["Mg", "1b", "1/3", "2/3", 0.366], ["Mg", "1b", "1/3", "2/3", 0.8513], ["Mg", "1c", "2/3", "1/3", 0.1431], ["Mg", "1c", "2/3", "1/3", 0.6869], ["Au", "1a", 0, 0, 0.7642], ["Au", "1b", "1/3", "2/3", 0.1087], ["Ga", "1c", "2/3", "1/3", 0.4226]], "relaxed_in": "r²SCAN", "before_relaxation": {"source": "a calculated one from the Alexandria database", "space_group": "P3m1", "cell": {"a": 4.634, "c": 11.422}, "sites": [["Mg", "1a", 0, 0, 0], ["Mg", "1a", 0, 0, 0.2599], ["Mg", "1a", 0, 0, 0.5298], ["Mg", "1b", "1/3", "2/3", 0.3689], ["Mg", "1b", "1/3", "2/3", 0.8537], ["Mg", "1c", "2/3", "1/3", 0.1428], ["Mg", "1c", "2/3", "1/3", 0.6879], ["Au", "1a", 0, 0, 0.7654], ["Au", "1b", "1/3", "2/3", 0.1107], ["Ga", "1c", "2/3", "1/3", 0.4247]]}}, "notes_on_the_results": {"notes": ["No moments survive from a start with parallel spins."]}, "run_times": {"relaxation_and_ground_state": ["The learned potential PET-MAD, first guess at the structure, which DFT may not use (10 atoms): 10 s on 4 vCPUs (AMD EPYC).", "Our DFT code, r²SCAN single point, 4 runs (10 atoms): from 14 s (243 k-points, light settings) to 29 s (605 k-points) on 4 vCPUs (AMD EPYC), summing to 84 s.", "Our DFT code, r²SCAN relaxation (10 atoms, 243 k-points, 4 steps): 10 s on 16 vCPUs (AMD EPYC).", "Our DFT code, r²SCAN single point with band energies (10 atoms, 243 k-points, bands at 139 k-points): 11 s on 16 vCPUs (AMD EPYC).", "Our DFT code, r²SCAN single point with density of states (10 atoms, 144 k-points, 1,152-point k-mesh for the density of states): 11 s on 16 vCPUs (AMD EPYC).", "Our DFT code, r²SCAN+SOC single point with density of states (10 atoms, 144 k-points, 1,152-point k-mesh for the density of states): 28 s on 16 vCPUs (AMD EPYC).", "Together these used 22 vCPU-minutes."]}}